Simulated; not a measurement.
{"formula": "LaSc(BO3)2", "space_group": "R-3", "property": "Bader charges", "method": {"name": "r²SCAN, with Bader's analysis of the density", "program": "our DFT code", "known_error": "In our tests on over 100 crystals, our DFT code's and VASP's mean charges of an element differed by 0.01 e in the median, and by about 0.3 e at most, in perchlorates, where our DFT code's match a calculation with all the electrons."}, "notes": ["A Bader charge is not an oxidation state: in a salt it's usually smaller, and in an alloy it also counts how the atoms share the space.", "Our own script averages the atoms' charges, and gives any maximum of the density on a bond between two like atoms of a non-metal or metalloid to those atoms.", "The remaining notes are on the crystal's structure and ground state.", "The gap in r²SCAN is typically 20 to 30% too narrow, by our tests."], "structure": {"cell": {"a": 4.978, "c": 16.524}, "sites": [["La", "3a", 0, 0, 0], ["Sc", "3b", 0, 0, 0.5], ["B", "6c", 0, 0, 0.2413], ["O", "18f", 0.0379, 0.4145, 0.9101]], "relaxed_in": "r²SCAN", "starting_structure": "a calculated one, made by putting other elements into a structure from the Materials Project or the Crystallography Open Database and relaxing it with the learned potential PET-OMat"}, "values": {"mean_charges_e": {"La": 2.29, "Sc": 2.18, "B": 2.41, "O": -1.55}, "mean_basin_volumes_Å3": {"La": 18.7, "Sc": 8.3, "B": 1.6, "O": 14.7}}, "ground_state": {"method": "r²SCAN", "program": "our DFT code", "energy_above_hull_meV_per_atom": 16, "magnetic_order": "none"}, "run_times": {"this_property": ["Our DFT code, r²SCAN single point with Bader charges (10 atoms, 400 k-points): 15 s on 4 vCPUs (AMD EPYC)."]}}